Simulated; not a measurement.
{"formula": "ZnAs2O4", "space_group": "P2_1/c", "property": "point defect", "of": {"defect": "As on Zn's site"}, "method": {"name": "DD-RSH-CAM supercell at one k-point, with the atoms held where r²SCAN+rVV10 left them after a search in PBEsol, and corrected for its size", "program": "VASP 6.6.1, with our DFT code for the band gap and the permittivities, and pydefect 0.10.1 for the correction", "known_error": "This sort of defect wasn't checked systematically, but donors' levels deeper than 0.1 eV were 0.4 eV from measured ones on average, and anion vacancies' 0.2 eV."}, "notes": ["Charges from +3 to −1 were calculated, in a supercell of 112 atoms whose images lie 10.0 Å apart. There, at one mean-value k-point, away from Γ, VASP relaxed 16 defect structures with PBEsol, and then, with r²SCAN+rVV10, the best at each charge that the defect held. A relaxation stops, often at its first step in the second functional, once it is predicted to gain under 4 meV more in the first or 8 meV in the second, and that gain is counted. One that runs out of steps may have up to 50 meV left. The size correction (after Kumagai and Oba) uses a static permittivity of 6.7 to 9.8 by axis.", "Only the nearest neighbours are listed, so longer bonds may be left out.", "In our tests on nine oxides of Zn, Cd or main-group metals, DD-RSH-CAM's gap was always wider than the measured one, by 0.7 eV on average. So this gap may be too wide, and levels may lie nearer one edge or both than is given.", "The remaining notes are on the crystal's structure and ground state.", "The gap in r²SCAN+rVV10 is typically 20 to 30% too narrow, by our tests."], "caution": "Some of these results are doubtful; see the notes after them.", "structure": {"cell": {"a": 4.531, "b": 4.989, "c": 17.469, "beta": 91.07}, "sites": [["Zn", "4e", 0.2452, 0.0122, 0.2487], ["As", "4e", 0.0094, 0.7267, 0.0906], ["As", "4e", 0.4926, 0.7175, 0.9068], ["O", "4e", 0.0093, 0.2346, 0.8091], ["O", "4e", 0.1097, 0.6204, 0.9117], ["O", "4e", 0.3915, 0.6295, 0.0836], ["O", "4e", 0.496, 0.2372, 0.6936]], "relaxed_in": "r²SCAN+rVV10", "starting_structure": "a measured one from the Crystallography Open Database"}, "values": {"host_band_gap_eV": 6.01, "stable_charges": null, "transition_levels": [{"charges": "+3/+1", "above_valence_band_eV": null, "below_conduction_band_eV": null}, {"charges": "+1/0", "above_valence_band_eV": 3.82, "below_conduction_band_eV": 2.2}, {"charges": "0/-1", "above_valence_band_eV": 4.47, "below_conduction_band_eV": 1.54}]}, "ground_state": {"method": "r²SCAN+rVV10", "program": "our DFT code", "energy_above_hull_meV_per_atom": 0, "magnetic_order": "none"}, "notes_on_the_results": {"notes": ["VASP then ran DD-RSH-CAM on five of the defect's structures and on the perfect cell, with the atoms held. Those are the states that were stable in r²SCAN or might become so, and the hybrid hasn't tested any other charge. The valence-band top is the perfect cell's highest level, moved by r²SCAN's step from its k-point to the true top, and the gap of 6.0 eV is DD-RSH-CAM's by our DFT code. DD-RSH-CAM's share of exact exchange falls from 100% at short range to 26% at long range, which is the inverse of the crystal's electronic permittivity, and is half way between at 0.4 Å.", "The study in r²SCAN has these doubts. At a charge of +3, but for the move of the valence-band top to HSE06's, holes are bound hardly more deeply than in the perfect crystal, if at all, and may lie on the host. So that charge isn't counted. Whether a charge more positive than +1 is stable isn't known, since that turns on an energy that this method can't give. The hybrid ran only on its structures, so a level beside a charge of +3 isn't settled here either.", "As the Fermi level rises through the gap, the defect's charge seems to go from +3 to +1, then 0, then −1. (+3/+1) isn't settled, and came out 1.82 eV above the valence-band top and 4.19 eV below the conduction-band bottom. It takes more than one electron at once (negative U), and there the charge +2 lies 0.71 eV higher. (+1/0) lies 3.82 eV above the valence-band top and 2.20 eV below the conduction-band bottom. (0/−1) lies 4.47 eV above the valence-band top and 1.54 eV below the conduction-band bottom.", "Counting from the valence-band top, the study from r²SCAN+rVV10's energies, in HSE06's gap of 4.8 eV, has (+3/+1) at 0.89 eV; (+1/0) at 3.01 eV; (0/−1) at 3.33 eV. That puts (+3/+1) 3.96 eV, (+1/0) 1.83 eV and (0/−1) 1.52 eV below HSE06's conduction-band bottom. Not all of that study's levels are settled.", "At a charge of +3, it has 4 O at 1.70 to 1.74 Å, where Zn had 4 O at 1.96 Å. At a charge of +1, it has 3 O at 1.87 Å, where Zn had 4 O at 1.96 Å (of which 1 O is now 2.57 Å away), and one O atom has moved 0.8 Å away from the defect's site. At a charge of 0, with one unpaired electron and 70% of the atoms' spin on one As, it has 3 O at 1.89 to 2.23 Å, where Zn had 4 O at 1.96 Å (of which 1 O is now 2.78 Å away), and lies 0.4 Å off the site. At a charge of −1, it has 3 O at 1.96 to 2.19 Å, where Zn had 4 O at 1.96 Å (of which 1 O is now 3.05 Å away), and lies 0.6 Å off the site, and one O atom has moved 0.9 Å away from the defect's site.", "At a charge of +3, DD-RSH-CAM leaves a force of 1.9 eV/Å, net of any in the perfect cell, on an atom, so that state might gain up to some tenths of an eV by relaxing.", "The remaining notes are on the crystal's structure and ground state.", "An estimate puts this formula's other structure higher. It rests on a stored DFT result in our DFT code's r²SCAN+D4, shifted by a fit to the scale of our DFT code's r²SCAN+rVV10. Only the shift depends on a structure that a learned potential relaxed."]}, "run_times": {"this_property": ["Our DFT code, r²SCAN DFPT permittivity and Born charges with their ground state (28 atoms, 24 k-points, further k-points of its own for the field's response): 60 s on 4 vCPUs (AMD EPYC).", "Our DFT code, RPA@r²SCAN dielectric matrix at one q-point with its ground state (28 atoms, 4 k-points, 1,647 empty bands, 150 eV screening cutoff): 3.3 min on 16 vCPUs (AMD EPYC).", "Our DFT code, DD-RSH-CAM single point (28 atoms, 18 k-points): 81 s on 16 vCPUs (AMD EPYC).", "Our DFT code, DD-RSH-CAM's screened stand-in single point with band energies (28 atoms, 18 k-points, bands at 2 k-points): 2.5 min on 16 vCPUs (Intel Xeon Platinum 8488C).", "Our DFT code, r²SCAN single point, 2 runs (28 atoms): 12 s (24 k-points) and 58 s (96 k-points) on 4 vCPUs (Intel Xeon).", "Our DFT code, r²SCAN single point with band energies, 4 runs (28 atoms): from 17 s (50 k-points, bands at 4 k-points) to 98 s (24 k-points, bands at 32 k-points) on 4 vCPUs, summing to 4.3 min.", "Our DFT code, HSE06 single point with band energies (28 atoms, 18 k-points, bands at 2 k-points): 3.2 min on 16 vCPUs (Intel Xeon Platinum 8124M).", "Our DFT code, r²SCAN DFPT Γ-point phonons, permittivity and Born charges with their ground state (28 atoms, 24 k-points, further k-points of its own for the field's response): 3.6 min on 4 vCPUs (AMD EPYC).", "pydefect, finite-size charge corrections, 21 runs: 2 to 4 s each on 4 vCPUs (AMD EPYC), summing to 68 s.", "Its runs, timed or not, include those on the perfect crystal, and the semilocal search for the defect's structures."]}}